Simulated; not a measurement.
{"formula": "Sc2AgZn6", "space_group": "P6/mmm", "property": "relaxed structure and formation energy", "method": {"name": "r²SCAN", "program": "dft", "known_error": "On alloys and other crystals with few anions or none in our tests, it missed measured formation enthalpies by 0.05 eV per atom and volumes by 1.5% on average. Its competing phases and elements may have used any of our builds. Put on one zero, their energies agreed within 0.13 meV per atom in nine of ten, but about one magnetic run in fifty ended in another state."}, "notes": ["A learned potential took the relaxation's first steps, and DFT finished it. No distortion of lower symmetry was looked for, except any that an order of spins or orbitals brings, so the crystal may be unstable against one.", "The hull is built from a list of measured and predicted phases of these elements, in the same method. Most of those were relaxed by a learned potential and then loosely by DFT, which in a few left the potential's cell as it was.", "In our tests the cohesive energies of 22 transition metals missed by 0.4 eV per atom on average, and a compound carries its elements' errors in proportion.", "The states at the Fermi level are averaged over about 0.1 eV.", "The formation energy is relative to hcp Sc (ferromagnetic in r²SCAN, unlike the real metal; the moments lower that metal by about 40 meV per Sc atom), fcc Ag and hcp Zn.", "Our list of phases has no other structure of this formula, so none was compared."], "values": {"formation_energy_eV_per_atom": -0.255, "energy_above_hull_meV_per_atom": 64, "cohesive_energy_eV_per_atom": 2.45, "band_gap_eV": 0.0, "states_at_fermi_level_per_eV_per_atom": 0.5, "unenhanced_sommerfeld_coefficient_mJ_per_K2_per_mol_of_atoms": 1.17, "density_g_per_cm3": 6.59, "volume_Å3_per_atom": 16.52, "magnetic_order": "none", "dimensions_of_bonding": 3, "is_polar": false, "nearest_neighbours_Å": {"Zn–Zn": 2.48, "Ag–Zn": 2.91, "Sc–Zn": 2.94}, "neighbours": {"Sc": "12 Zn at 2.94 Å and 2 Sc at 3.04 Å", "Ag": "12 Zn at 2.91 Å and 2 Ag at 3.04 Å", "Zn": "5 Zn (2 at 2.48, 1 at 2.56 and 2 at 3.04 Å), 2 Ag at 2.91 Å and 4 Sc at 2.94 Å"}, "lowest_mixture_of_other_formulas": [{"formula": "ScZn3", "space_group": "Pnma", "share_of_atoms": 0.889, "formation_energy_eV_per_atom": -0.359, "structure_is_by_analogy": true}, {"formula": "Ag", "share_of_atoms": 0.111}], "energy_above_that_mixture_meV_per_atom": 64}, "structure": {"cell": {"a": 7.518, "c": 3.037}, "sites": [["Sc", "2c", "1/3", "2/3", 0], ["Ag", "1a", 0, 0, 0], ["Zn", "6k", 0.33, 0, 0.5]], "relaxed_in": "r²SCAN", "before_relaxation": {"source": "a calculated one from the Alexandria database", "space_group": "P6/mmm", "cell": {"a": 7.622, "c": 3.047}, "sites": [["Sc", "2c", "1/3", "2/3", 0], ["Ag", "1a", 0, 0, 0], ["Zn", "6k", 0.3299, 0, 0.5]]}}, "notes_on_the_results": {"notes": ["No lower state came from starting with parallel or opposed spins."]}, "run_times": {"relaxation_and_ground_state": ["The learned potential PET-MAD, first guess at the structure, which DFT may not use (9 atoms): 10 s on 4 vCPUs (AMD EPYC).", "r²SCAN single point, 10 runs: from 10 s (9 atoms, 300 k-points, light settings) to 28 s (18 atoms, 150 k-points, spin-polarised, light settings) on 4 vCPUs (AMD EPYC), summing to 2.6 min.", "r²SCAN single point (18 atoms, 216 k-points, spin-polarised, light settings): 28 s on 16 vCPUs (AMD EPYC).", "r²SCAN relaxation (9 atoms, 300 k-points, 4 steps): 13 s on 4 vCPUs (AMD EPYC).", "r²SCAN relaxation (9 atoms, 784 k-points, 6 steps): 11 s on 16 vCPUs (AMD EPYC).", "r²SCAN single point with band energies (9 atoms, 351 k-points, bands at 156 k-points): 9 s on 16 vCPUs (AMD EPYC).", "Together these used 25 vCPU-minutes."]}}